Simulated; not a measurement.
{"formula": "Fe3Pt", "space_group": "R-3m", "property": "magnetic moments under pressure", "method": {"name": "r²SCAN, from cells of slightly less and more volume with the shape and atoms relaxed, at 0 K", "program": "dft", "known_error": "In our tests of r²SCAN on three strongly magnetic metals, the net moment's fall with pressure was within 12% of the measured one in two of them, but three times too small in YFe₂, and in 29 crystals whose d ln m/d ln V was 1 or more, another meta-GGA found no magnetic order in half, and typically differed by a factor of two in the rest."}, "notes": ["The values leave out spin–orbit coupling.", "The remaining notes are on the crystal's structure and ground state.", "r²SCAN puts the magnetic metals Cr, Fe and Co too low in energy beside many of their compounds, so one that has been made can seem unstable, most of all where that element is among its competing phases.", "r²SCAN can give a metal moments that are too large, or that the real one lacks, and can choose the wrong order."], "caution": "The crystal's structure or ground state is in some doubt; see the notes after the results.", "values": {"log_moment_slope_with_log_volume": 0.36, "hydrostatic_bulk_modulus_GPa": 200}, "structure": {"cell": {"a": 8.319, "c": 2.617}, "sites": [["Fe", "9d", 0.5, 0, 0.5], ["Pt", "3b", 0, 0, 0.5]], "relaxed_in": "r²SCAN", "starting_structure": "a calculated one from the Alexandria database"}, "ground_state": {"method": "r²SCAN", "program": "dft", "energy_above_hull_meV_per_atom": 60, "magnetic_order": "ferromagnetic"}, "notes_on_the_results": {"notes": ["With 2% less and more volume (steps of 0.02 in ln V), and the shape and atoms relaxed, in the same magnetic order, the pressure changes by +4.21 and −3.81 GPa, which is a bulk modulus of 200 GPa. Each 1% of volume changes a by 0.33% and c by 0.35%.", "The integral of the spin density's size, which is 2.51 μB per atom, changes by −0.70% when squeezed and by +0.72% when stretched, so d ln m/d ln V is 0.36. The net moment changes by −0.043 and +0.045 μB per formula unit.", "The remaining notes are on the crystal's structure and ground state.", "The crystal lies 60 meV per atom above another structure of this formula, one from Alexandria in space group Pm-3n.", "Another structure of this formula, a measured one (COD 1523353) in space group Pm-3m, lies 8 meV per atom below the crystal."]}, "run_times": {"this_property": ["r²SCAN relaxation in a fixed cell, 7 runs (4 atoms, 4,394 k-points, spin-polarised, 1 step): 7 to 11 s each on 16 vCPUs (AMD EPYC), summing to 63 s."]}}